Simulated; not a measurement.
{"formula": "Rh2Bi5", "space_group": "C2/c", "property": "Bader charges", "method": {"name": "r²SCAN+rVV10, with Bader's analysis of the density", "program": "our DFT code", "known_error": "In our tests on over 100 crystals, our DFT code's and VASP's mean charges of an element differed by 0.01 e in the median, and by about 0.3 e at most, in perchlorates, where our DFT code's match a calculation with all the electrons."}, "notes": ["Sites are numbered by element in the order of the structure's list, and are given only where an element's atoms differ by 0.05 e or more.", "A Bader charge is not an oxidation state: in a salt it's usually smaller, and in an alloy it also counts how the atoms share the space.", "Our own script averages the atoms' charges, and gives any maximum of the density on a bond between two like atoms of a non-metal or metalloid to those atoms.", "Electrons between the atoms, as in an electride, count as an atom's unless the density has a maximum there.", "The values leave out spin–orbit coupling."], "values": {"mean_charges_e": {"Rh": -0.6, "Bi": 0.24}, "charges_of_unlike_sites_e": {"Bi1": 0.35, "Bi2": 0.24, "Bi3": 0.18}, "mean_basin_volumes_Å3": {"Rh": 20.1, "Bi": 26.5}}, "structure": {"cell": {"a": 15.115, "b": 6.843, "c": 6.818, "beta": 102.07}, "sites": [["Rh", "8f", 0.1093, 0.237, 0.0802], ["Bi", "4e", 0, 0.9524, 0.25], ["Bi", "8f", 0.0905, 0.3841, 0.4493], ["Bi", "8f", 0.2106, 0.103, 0.7878]], "relaxed_in": "r²SCAN+rVV10", "starting_structure": "a calculated one from the Alexandria database"}, "ground_state": {"method": "r²SCAN+rVV10", "program": "our DFT code", "energy_above_hull_meV_per_atom": 110, "magnetic_order": "none"}, "run_times": {"this_property": ["Our DFT code, r²SCAN+rVV10 single point with Bader charges (14 atoms, 300 k-points): 38 s on 16 vCPUs (Intel Xeon)."]}}